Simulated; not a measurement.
{"series": "Knocking atoms off bare Mo(100), then modified (added S: 4 in the cell, or 5.1 per nm²), along the normal", "what_changes": "the kicked atoms", "about": "These values are gathered from the members' own records, and the series may have further members that aren't given here. A pair of members is compared in the methods that have both. The methods disagree on it if two put it in opposite orders, each by more than any stated margin, and it's otherwise too close to tell if one is within that margin. Signs are counted likewise. A percentage is null where the mean size is within the margin. Agreement between methods doesn't show that they're right.", "quantities": [{"quantity": "the least kick that takes it off, in eV", "methods_and_checks": ["Molecular dynamics in r²SCAN in VASP, on few k-points, with each threshold found to within 3%. Where surfaces are compared, each has one site, chosen for its few bonds to the host, and beside a foreign atom if any is. It needn't be the easiest site. A group's atoms all get the same velocity, and the threshold for a recoil of just one of them could be quite different. A sample was searched again in other functionals. Three thresholds in r²SCAN were checked against electron-beam damage. A threshold's largest part is the energy to free an atom, which was checked by 24 elements' cohesive energies, without zero-point or spin–orbit terms. In r²SCAN those are a mean of 0.36 eV (6%) off, and the differences between elements 0.51 eV (25%), of which 94% have the right sign. The three thresholds meet the marks that were set beforehand, but those differences miss theirs, of 20%, so a comparison between elemental solids is rough."], "members": [{"member": "Mo from atom 32, with 11 bonds to Mo and S", "r²SCAN": 7.38}, {"member": "MoS from atom 32, with 14 bonds to Mo and S", "note": "Mo leaves. After a weaker kick it comes back while moving fast sideways, and might then bounce off.", "r²SCAN": 10.6}, {"member": "S from atom 36, with 5 bonds to Mo", "r²SCAN": 7.23}]}, {"quantity": "the frozen removal energy, in eV", "methods_and_checks": ["In VASP, on few k-points. The energy to take the kicked atoms far away with every atom frozen, theirs and the slab's, as single points on the r²SCAN structure. The slab and the free atoms are each neutral, and each the lowest that a few starting spins led to. The other methods start from r²SCAN's electronic states, and only rVV10 has long-range dispersion. Nothing relaxes, so it's more than a desorption energy. It can't be measured."], "members": [{"member": "Mo from atom 32, with 11 bonds to Mo and S", "r²SCAN": 6.43, "r²SCAN+rVV10": 6.84, "PBEsol": 8.18, "RPBE": 6.24}, {"member": "MoS from atom 32, with 14 bonds to Mo and S", "r²SCAN": 10.24, "r²SCAN+rVV10": 10.83, "PBEsol": 11.86, "RPBE": 9.22}, {"member": "S from atom 36, with 5 bonds to Mo", "r²SCAN": 6.91, "r²SCAN+rVV10": 7.13, "PBEsol": 7.44, "RPBE": 6.18}], "agreement": {"margin": 0.1, "all methods": {"on_each_member's_sign": {"agree": 3, "disagree": 0}, "on_each_pair's_order": {"agree": 2, "disagree": 1}}, "r²SCAN+rVV10 against r²SCAN": {"on_each_member's_sign": {"agree": 3, "disagree": 0}, "on_each_pair's_order": {"agree": 3, "disagree": 0}, "mean_difference": 0.407, "mean_absolute_difference_as_percent_of_the_mean_size": 5.2, "mean_absolute_difference_in_changes_between_members_as_percent_of_their_mean_size": 9.7}, "PBEsol against r²SCAN": {"on_each_member's_sign": {"agree": 3, "disagree": 0}, "on_each_pair's_order": {"agree": 2, "disagree": 1}, "mean_difference": 1.3, "mean_absolute_difference_as_percent_of_the_mean_size": 16.5, "mean_absolute_difference_in_changes_between_members_as_percent_of_their_mean_size": 32.0}, "RPBE against r²SCAN": {"on_each_member's_sign": {"agree": 3, "disagree": 0}, "on_each_pair's_order": {"agree": 2, "disagree": 0, "too_close_to_tell": 1}, "mean_difference": -0.647, "mean_absolute_difference_as_percent_of_the_mean_size": 8.2, "mean_absolute_difference_in_changes_between_members_as_percent_of_their_mean_size": 21.8}}}]}